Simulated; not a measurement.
{"formula": "CaSmCuO3Cl", "space_group": "P4/nmm", "property": "dielectric response", "method": {"name": "r²SCAN finite displacements for the vibrations and the Born charges, by forces and Berry phases, and HSE06 perturbation theory for the electronic permittivity, at 0 K, in its magnetic order and averaged over that order's domains", "program": "our DFT code", "known_error": "In our tests of this method on magnetic insulators in which HSE06 gave a value, most of them with a U, the electronic permittivity was typically 5% from the measured one (12 crystals, whose mean errors reached 10%), and the static one typically 7% (15, many measured at room temperature, whose mean errors reached 21%), but no tested crystal had 4f in the core."}, "notes": ["Perturbation theory here doesn't take r²SCAN with spin, so the electronic permittivity is HSE06's, on the same structure.", "The indices and the reflectance, at normal incidence, hold well below the gap and above the vibrations, and the polarisability is by Clausius and Mossotti's relation. A single permittivity is a mean over directions, and the single index and the reflectance follow from the mean electronic permittivity. The principal indices are listed lowest first, and the birefringence is their spread.", "Tensors have x along a and y in the plane of a and b, and a Born tensor is that of the atom at its site's listed position, with a row for each direction of the field. An element's sites are numbered in the structure's order.", "The listed frequencies are harmonic, at Γ and transverse, with each degenerate set given once. Stability away from Γ wasn't calculated.", "The remaining notes are on the crystal's structure and ground state.", "Sm is calculated as trivalent, with its 4f electrons held in the core, so their moment and levels are left out. Its PAW file is pslibrary's, regenerated with an added f projector that was set by agreement with VASP.", "Sm's empty 4f level may really lie below the conduction band, and narrow the gap.", "r²SCAN can choose the wrong magnetic order, or give one to a crystal that really has none."], "caution": "Some of these results are doubtful; see the notes after them.", "values": {"static_permittivity": 14.1, "electronic_permittivity": 4.15, "ionic_permittivity": 9.93, "refractive_index": 2.04, "principal_refractive_indices": [1.91, 2.098, 2.098], "birefringence": 0.188, "reflectance_below_the_gap": 0.117, "electronic_polarisability_Å3_per_formula_unit": 12.5, "static_permittivity_tensor": [[15.0, 0, 0], [0, 15.0, 0], [0, 0, 12.3]], "electronic_permittivity_tensor": [[4.4, 0, 0], [0, 4.4, 0], [0, 0, 3.65]], "born_charges_e": [{"site": "Ca", "mean": 2.53, "tensor": [[2.49, 0, 0], [0, 2.49, 0], [0, 0, 2.6]]}, {"site": "Sm", "mean": 3.86, "tensor": [[4.04, 0, 0], [0, 4.04, 0], [0, 0, 3.51]]}, {"site": "Cu", "mean": 1.93, "tensor": [[2.46, 0, 0], [0, 2.46, 0], [0, 0, 0.85]]}, {"site": "O1", "mean": -2.54, "tensor": [[-2.76, 0, 0], [0, -2.76, 0], [0, 0, -2.1]]}, {"site": "O2", "mean": -2.22, "tensor": [[-1.97, 0, 0], [0, -3.04, 0], [0, 0, -1.64]]}, {"site": "Cl", "mean": -1.34, "tensor": [[-1.22, 0, 0], [0, -1.22, 0], [0, 0, -1.57]]}], "infrared_active_frequencies_cm-1": [62, 114, 120, 164, 178, 229, 315, 340, 374, 558, 574], "permittivity_that_each_adds": [1.37, 0.14, 1.26, 0.2, 2.33, 0.78, 2.13, 0.58, 0.52, 0.07, 0.54], "other_optical_frequencies_cm-1": [63, 104, 121, 153, 172, 181, 202, 215, 253, 265, 322, 382, 426, 536, 574], "highest_polar_longitudinal_frequency_cm-1": 654}, "structure": {"origin_choice": 2, "cell": {"a": 3.884, "c": 13.522}, "sites": [["Ca", "2c", 0.25, 0.25, 0.3367], ["Sm", "2c", 0.25, 0.25, 0.0894], ["Cu", "2c", 0.25, 0.25, 0.7778], ["O", "2a", 0.75, 0.25, 0], ["O", "4f", 0.75, 0.25, 0.2244], ["Cl", "2c", 0.25, 0.25, 0.5764]], "relaxed_in": "r²SCAN", "starting_structure": "a calculated one from the Materials Project"}, "ground_state": {"method": "r²SCAN", "program": "our DFT code", "energy_above_hull_meV_per_atom": 0, "magnetic_order_without_4f_moments": "antiferromagnetic"}, "notes_on_the_results": {"notes": ["Of the 9.93 that the ions add to the mean permittivity, 2.33 comes from the vibration at 178 cm⁻¹ (kinetic energy 67% Ca and 21% Cu), 2.13 from that at 315 cm⁻¹ (82% O and 17% Cu) and 1.37 from that at 62 cm⁻¹ (43% Sm, 26% Cl and 16% Ca). The polar vibrations' mean frequency, weighted by what each adds and taken over inverse squares, is 131 cm⁻¹.", "The lowest optical vibration's kinetic energy is 43% Sm, 26% Cl and 16% Ca, and the highest one's 88% O and 12% Cu.", "Where the gap without exact exchange is narrow or closed, as it is here, HSE06's electronic permittivity can be far off.", "Whether it has a gap depends on its magnetic state, since it is a metal in at least one other that was tried.", "The structure's symmetry forbids piezoelectricity.", "For comparison, the crystal was relaxed again and calculated wholly in PBEsol, with a U of 7 eV on Cu. Its volume there is 1.8% smaller. Its gap on the k-mesh is then 0.89 eV. That gives a mean electronic permittivity of 5.74 and a static one of 16.7, with the lowest vibration at 60 cm⁻¹. That relaxation, and any run in PBEsol with phonons or Berry phases, count in this record's times, but not in its values.", "The remaining notes are on the crystal's structure and ground state.", "Without a U, the gap in r²SCAN of a compound with moments on an open d shell can be several times too narrow."]}, "run_times": {"this_property": ["Our DFT code, r²SCAN finite-difference Γ-point phonons with their ground state (28 atoms, 64 k-points, spin-polarised): 31 min on 16 vCPUs (AMD EPYC).", "Our DFT code, r²SCAN single point with Berry-phase polarisation, 18 runs (28 atoms, 147 k-points, spin-polarised): 28 s to 3.0 min each on 16 vCPUs (AMD EPYC), summing to 25 min.", "Our DFT code, HSE06 single point (28 atoms, 18 k-points, spin-polarised): 7.4 min on 16 vCPUs (AMD EPYC).", "Our DFT code, HSE06 DFPT permittivity and Born charges with their ground state (28 atoms, 18 k-points, spin-polarised): 24 min on 32 vCPUs (AMD EPYC).", "Our DFT code, PBEsol+U single point, 2 runs (28 atoms, 32 k-points, spin-polarised): 55 to 79 s each on 4 vCPUs (AMD EPYC).", "Our DFT code, PBEsol+U single point, 2 runs (28 atoms, spin-polarised): 35 s (100 k-points) and 50 s (128 k-points) on 16 vCPUs (AMD EPYC).", "Our DFT code, PBEsol+U search for the lowest filling of the orbitals (28 atoms, 8 k-points, spin-polarised, light settings): 38 s on 4 vCPUs (AMD EPYC).", "Our DFT code, PBEsol+U relaxation (28 atoms, 64 k-points, spin-polarised, 11 steps): 4.0 min on 16 vCPUs (AMD EPYC).", "Our DFT code, PBEsol+U single point with band energies, 3 runs (28 atoms, 100 k-points, spin-polarised): from 38 s (bands at 14 k-points) to 66 s (bands at 96 k-points) on 16 vCPUs (AMD EPYC), summing to 2.4 min.", "Our DFT code, PBEsol+U DFPT Γ-point phonons, permittivity and Born charges with their ground state (28 atoms, 64 k-points, 384-point k-mesh for the field's response in a reduced basis, spin-polarised): 20 min on 32 vCPUs (AMD EPYC).", "Together these used 42 vCPU-hours."]}}